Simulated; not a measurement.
{"formula": "TaIr5Ga4", "space_group": "P4/mmm", "property": "Bader charges", "method": {"name": "r²SCAN, with Bader's analysis of the density", "program": "our DFT code", "known_error": "In our tests on over 100 crystals, our DFT code's and VASP's mean charges of an element differed by 0.01 e in the median, and by about 0.3 e at most, in perchlorates, where our DFT code's match a calculation with all the electrons."}, "notes": ["Sites are numbered by element in the order of the structure's list, and are given only where an element's atoms differ by 0.05 e or more.", "A Bader charge is not an oxidation state: in a salt it's usually smaller, and in an alloy it also counts how the atoms share the space.", "Our own script averages the atoms' charges, and gives any maximum of the density on a bond between two like atoms of a non-metal or metalloid to those atoms.", "Electrons between the atoms, as in an electride, count as an atom's unless the density has a maximum there.", "The values leave out spin–orbit coupling."], "structure": {"cell": {"a": 2.943, "c": 16.404}, "sites": [["Ta", "1a", 0, 0, 0], ["Ir", "1d", 0.5, 0.5, 0.5], ["Ir", "2h", 0.5, 0.5, 0.1159], ["Ir", "2h", 0.5, 0.5, 0.3086], ["Ga", "2g", 0, 0, 0.2109], ["Ga", "2g", 0, 0, 0.4038]], "relaxed_in": "r²SCAN", "starting_structure": "a calculated one from the Alexandria database"}, "values": {"mean_charges_e": {"Ta": 1.39, "Ir": -0.98, "Ga": 0.88}, "charges_of_unlike_sites_e": {"Ir1": -0.89, "Ir2": -1.11, "Ir3": -0.89}, "mean_basin_volumes_Å3": {"Ta": 13.0, "Ir": 18.1, "Ga": 9.7}}, "ground_state": {"method": "r²SCAN", "program": "our DFT code", "energy_above_hull_meV_per_atom": 86, "magnetic_order": "none"}, "run_times": {"this_property": ["Our DFT code, r²SCAN single point with Bader charges (10 atoms, 576 k-points): 38 s on 4 vCPUs (Intel Xeon)."]}}